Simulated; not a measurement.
{"formula": "MgHgSnS4", "space_group": "Imma", "property": "relaxed structure and formation energy", "method": {"name": "r²SCAN", "program": "dft", "known_error": "On compounds other than oxides and halides in our tests, it missed measured formation enthalpies by 0.06 eV per atom and volumes by 1.6% on average. Its competing phases and elements may have used any of our builds. Put on one zero, their energies agreed within 0.13 meV per atom in nine of ten, but about one magnetic run in fifty ended in another state."}, "notes": ["A learned potential took the relaxation's first steps, and DFT finished it. No distortion of lower symmetry was looked for, except any that an order of spins or orbitals brings, so the crystal may be unstable against one.", "The values with spin–orbit coupling rest on a further run, with no atom moved. All the others leave it out.", "The hull is built from a list of measured and predicted phases of these elements, in the same method. Most of those were relaxed by a learned potential and then loosely by DFT, which in a few left the potential's cell as it was.", "A label such as S1 counts that element's sites, in the structure's order.", "Our list of phases has no other structure of this formula, so none was compared."], "caution": "Some of these results are doubtful; see the notes after them.", "values": {"formation_energy_eV_per_atom": -0.755, "energy_above_hull_meV_per_atom": 3, "cohesive_energy_eV_per_atom": 3.22, "band_gap_eV": 0.89, "gap_is_direct": true, "least_direct_gap_eV": 0.89, "density_g_per_cm3": 4.99, "volume_Å3_per_atom": 22.42, "magnetic_order": "none", "formation_energy_with_spin_orbit_eV_per_atom": -0.758, "band_gap_with_spin_orbit_eV": 0.89, "least_direct_gap_with_spin_orbit_eV": 0.89, "dimensions_of_bonding": 3, "is_polar": false, "nearest_neighbours_Å": {"Hg–S": 2.47, "Sn–S": 2.53, "Mg–S": 2.56}, "neighbours": {"Mg": "6 S (4 at 2.56 and 2 at 2.62 Å) [MgS₆ octahedron, angles 83 to 97°]", "Hg": "4 S (2 at 2.47 and 2 at 2.65 Å) [HgS₄ tetrahedron, angles 101 to 122°]", "Sn": "6 S (2 at 2.53 and 4 at 2.61 Å) [SnS₆ octahedron, angles 85 to 95°]", "S1": "1 Hg at 2.47 Å, 1 Sn at 2.53 Å and 2 Mg at 2.56 Å", "S2": "2 Sn at 2.61 Å, 1 Mg at 2.62 Å and 1 Hg at 2.65 Å"}, "shortest_distances_of_other_pairs_Å": {"Mg–Sn": 3.8, "Mg–Mg": 3.81, "Sn–Sn": 3.86}, "lowest_mixture_of_other_formulas": [{"formula": "SnS2", "space_group": "P-3m1", "share_of_atoms": 0.429, "formation_energy_eV_per_atom": -0.492, "structure_is_from": "the Materials Project"}, {"formula": "HgS", "space_group": "P3_221", "share_of_atoms": 0.286, "formation_energy_eV_per_atom": -0.24, "structure_is_from": "the Materials Project"}, {"formula": "MgS", "space_group": "Fm-3m", "share_of_atoms": 0.286, "formation_energy_eV_per_atom": -1.677, "structure_is_from": "the Materials Project"}], "energy_above_that_mixture_meV_per_atom": 3}, "structure": {"cell": {"a": 7.618, "b": 7.727, "c": 10.667}, "sites": [["Mg", "4c", 0.25, 0.25, 0.25], ["Hg", "4e", 0, 0.25, 0.6524], ["Sn", "4a", 0, 0, 0], ["S", "8h", 0, 0.0296, 0.236], ["S", "8i", 0.2312, 0.25, 0.0048]], "relaxed_in": "r²SCAN", "before_relaxation": {"source": "a calculated one from the Alexandria database", "space_group": "Imma", "cell": {"a": 7.686, "b": 7.781, "c": 10.779}, "sites": [["Mg", "4c", 0.25, 0.25, 0.25], ["Hg", "4e", 0, 0.25, 0.6505], ["Sn", "4a", 0, 0, 0], ["S", "8h", 0, 0.0302, 0.2356], ["S", "8i", 0.2312, 0.25, 0.0064]]}}, "notes_on_the_results": {"notes": ["Through its 6 S, Mg shares edges with 2 Mg and 4 Sn, and corners with 6 Hg. Through its 4 S, Hg shares corners with 6 Mg and 6 Sn. Through its 6 S, Sn shares edges with 4 Mg and 2 Sn, and corners with 6 Hg.", "The formation energy is relative to hcp Mg, solid Hg, grey Sn and orthorhombic S₈.", "No moments survive from a start with parallel spins.", "The band gap is direct, at Γ. The valence bands are as high at a point near k = (0, 0.29, 0), to within 0.01 eV. Here k is in the reciprocal axes of the conventional cell.", "Without spin–orbit coupling, a narrow gap in r²SCAN of a compound of Sb, Te, Hg or Tl can be too wide as well as too narrow."]}, "run_times": {"relaxation_and_ground_state": ["The learned potential PET-MAD, first guess at the structure, which DFT may not use (14 atoms): 11 s on 4 vCPUs (AMD EPYC).", "r²SCAN single point, 4 runs (14 atoms): from 17 s (3×3×3 k-mesh, spin-polarised) to 31 s (5×5×5 k-mesh) on 4 vCPUs (Intel Xeon), summing to 1.7 min.", "r²SCAN relaxation (14 atoms, 4×4×4 k-mesh, 6 steps): 14 s on 16 vCPUs (Intel Xeon).", "r²SCAN single point with band energies (14 atoms, 4×4×4 k-mesh, bands at 92 k-points): 9 s on 16 vCPUs (Intel Xeon).", "r²SCAN single point with band energies (14 atoms, 4×4×4 k-mesh, bands at 18 k-points): 22 s on 4 vCPUs (Intel Xeon).", "r²SCAN+SOC single point with band energies (14 atoms, 48 k-points, bands at 9 k-points): 13 s on 16 vCPUs (Intel Xeon).", "Together these used 18 vCPU-minutes."]}}